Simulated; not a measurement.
{"formula": "AlSbO4", "space_group": "Cmmm", "property": "Mössbauer parameters", "of": {"nucleus": "121Sb"}, "method": {"name": "r²SCAN", "program": "dft", "known_error": "In our tests its isomer shifts missed 16 measured ones by 0.5 mm/s on average, and its quadrupole couplings missed 83 measured ones of various elements, three of them Sb's, by 10% in the median."}, "notes": ["The parameters are for atoms at rest. Velocities are for the γ ray of 37.13 keV. The coupling is eQVzz, for the ground level's tabulated quadrupole moment Q of −543 mb (Stone, IAEA, INDC(NDS)-0833, 2021).", "The isomer shift is against InSb, from the density at the nucleus by a straight line that is fitted to the measured shifts of 16 sites. In our tests that line put InSb itself at +0.47 mm/s, and not at zero. How well it ranks similar crystals hasn't been tested.", "Spin–orbit coupling is left out, which can move the gradients at and beside Sb. In our tests it moved some heavy elements' by next to nothing, and Bi's in Bi₂Se₃ by over half.", "The remaining notes are on the crystal's structure and ground state.", "The gap in r²SCAN is typically 20 to 30% too narrow, by our tests."], "values": {"sites": {"Sb": {"isomer_shift_mm_per_s": 8.43, "quadrupole_coupling_mm_per_s": 4.61, "Vzz_1e21_V_per_m2": -10.5, "asymmetry": 0.74, "Vzz_axis": "along a (towards a neighbouring O)"}}}, "structure": {"cell": {"a": 6.287, "b": 6.453, "c": 3.016}, "sites": [["Al", "2a", 0, 0, 0], ["Sb", "2c", 0.5, 0, 0.5], ["O", "4h", 0.1895, 0, 0.5], ["O", "4i", 0, 0.2984, 0]], "relaxed_in": "r²SCAN", "starting_structure": "a calculated one from the Materials Project"}, "ground_state": {"method": "r²SCAN", "program": "dft", "energy_above_hull_meV_per_atom": 8, "magnetic_order": "none"}, "notes_on_the_results": {"notes": ["By Löwdin's projections, Sb's valence shell holds 0.96 s and 1.73 p electrons, of which the p orbital along the axis of Vzz holds 0.60 electrons, and the two across it 0.57 each on average. These counts move charge from anions to cations, so they compare only between sites with like neighbours, and to about 0.03 electron. In our tests an imbalance of under 0.2 electron followed the gradient poorly. In a few test crystals an s electron was worth about −19 mm/s of shift, and a p electron +1.", "The remaining notes are on the crystal's structure and ground state.", "The crystal lies 8 meV per atom above another structure of this formula, one from OQMD in space group I4_1md."]}, "run_times": {"this_property": ["r²SCAN single point with electric field gradients (6 atoms, 576 k-points): 6 s on 4 vCPUs (AMD EPYC).", "r²SCAN single point (6 atoms, 576 k-points): 8 s on 4 vCPUs (AMD EPYC).", "Together these used 56 vCPU-seconds."]}}